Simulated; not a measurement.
{"material": "Hf0.25Zr0.75O2 with Sc on 6.25% of the cation sites and compensating vacancies on 1.56% of the O sites, stress-free", "series": ["Fluorite oxides with 2 Sc on cation sites and 1 anion vacancy, in a cell of 32 formula units, stress-free: the host changes", "Hf0.25Zr0.75O2 with 2 X on cation sites and 1 anion vacancy, in a cell of 32 formula units, stress-free: the element X changes", "Hf0.25Zr0.75O2 with 2n Sc on cation sites and n anion vacancies, in a cell of 32 formula units, stress-free: the number n changes"], "method": "Plane-wave PAW DFT in our DFT code, with static nuclei, in a neutral periodic cell of 32 formula units, Zr23Hf7Sc2O63. Structures were searched with the learned potential PET-MAD, which also proposed the steps, and relaxed on r²SCAN+rVV10's forces at the k-point (¼, ¼, ¼). Values in r²SCAN, PBEsol and LDA are each relaxed again in that functional, on its own lattice, and HSE06's are single points on the r²SCAN+rVV10 structures. Energies, gaps and charges are taken on four k-points that include Γ, after a search for lower electronic states, which also tries spin in the main method, and in the others if the gap is narrow. A gap is between the last filled and the first empty level there, a defect's included. The smooth cutoff is centred at 570 eV, or 510 eV in HSE06. The cell's edges are free and its angles held, but for the monoclinic phase's own. The polar phase's long axis is a, its polar and spacer layers alternate along b, and its polar axis is c. Space groups are those of the pure oxides. Each phase was tested for a plateau by relaxing its atoms further, towards 0.001 eV/Å, and then its cell if they moved, and any fall of over 0.5 meV per formula unit was kept. The cations are in one fixed quasi-random arrangement. Coordinations are Hoppe's effective ones, with their weighted bond lengths. PET-MAD tried each compensating vacancy or guest anion on each site in turn, separately in each stress-free phase. The search for the tetragonal phase leans against forms in which Hf and Zr lose their eighth bond, and of two searches for a sevenfold phase, one that keeps it whole is preferred to one that half collapses. Two cells' levels are lined up by the mean electrostatic potential at their O atoms. There is no vibrational, surface or interface energy.", "known_errors": ["The checks against measurements give mean differences, for r²SCAN+rVV10 unless another method is named. Our marks were set beforehand. A value's is in brackets, and changes between compositions or stresses have to be within 50% of their size, with 80% going the right way.", "The polar phase's lattice constants, against measured ones of HfO2 with Ce, Y or Zr and of ZrO2: 0.6% off on 16 values (mark 1%). This met our marks.", "The HSE06 gap, against a film of Hf0.5Zr0.5O2: 6% too high on 1 value (mark 10%). This met our marks.", "The tetragonal phase's energy over the monoclinic's at 0 K, against the heats of that change in hot HfO2 and ZrO2: 28% too high on 2 values (mark 30%); the change is 98% off. This missed our marks.", "Whether the dopants with which one lab found a high remanent polarisation (Y, La, Sr, Ba, Nd, Sm and Er) favour polar over monoclinic HfO2, at 6.25%, more than those with a low one (Al, Ga, In, Mg, Co and Ni): 42 of 42 pairs go the right way. This met our marks. The order within either group wasn't tested.", "Which way HfO2's phases move with more Y, Sr, Ba, Mg or Ce, against experiment: 5 of 6 go the right way. This met our marks. The wrong one is Mg's.", "Other dopants weren't checked, nor the effects of vacancies or strain.", "VASP's r²SCAN+rVV10 differs by 6% on 23 energies (of 36 meV per formula unit on average).", "In undoped crystals, on 33 energies (of 47 meV per formula unit on average), the differences from the RPA are 6% for r²SCAN+rVV10, 33% for r²SCAN, 13% for PBEsol, 35% for LDA and 50% for HSE06.", "A doped cell's stress-free phases are searched twice, the second time harder. So a lower form may remain.", "Another quasi-random arrangement of the dopants changed 84 energies between phases by 24% on average, and 28 meV per formula unit at most."], "energy_over_the_polar_phase_meV_per_formula_unit": {"monoclinic (P2₁/c)": {"r²SCAN+rVV10": -37.9, "r²SCAN": -53.6, "PBEsol": -54.6, "LDA": -42.0, "HSE06": -65.3, "methods_agree_on_the_sign": "yes"}, "antipolar orthorhombic (Pbca)": {"r²SCAN+rVV10": -11.9, "r²SCAN": -8.6, "PBEsol": -9.6, "LDA": -11.3, "HSE06": -6.0, "methods_agree_on_the_sign": "yes"}, "tetragonal (P4₂/nmc)": {"r²SCAN+rVV10": 19.5, "r²SCAN": 25.1, "PBEsol": 19.0, "LDA": 1.8, "HSE06": 25.0, "methods_agree_on_the_sign": "too close to tell"}}, "lowest_of_these": {"r²SCAN+rVV10": "monoclinic", "r²SCAN": "monoclinic", "PBEsol": "monoclinic", "LDA": "monoclinic", "HSE06": "monoclinic"}, "r²SCAN+rVV10_over_the_polar_phase_in_two_other_quasi_random_arrangements_searched_once_meV_per_formula_unit": [{"monoclinic": -37.4, "antipolar": -13.0, "tetragonal": 16.4}, {"monoclinic": -38.1, "antipolar": -11.9, "tetragonal": 18.3}], "changes": {"from": "Hf0.25Zr0.75O2, stress-free", "the monoclinic (P2₁/c) phase's energy over the polar phase's, in meV per formula unit": {"r²SCAN+rVV10": -1.5, "r²SCAN": -0.7, "PBEsol": -0.1, "LDA": -0.3, "HSE06": -1.4, "methods_agree_on_the_sign": "too close to tell"}, "the antipolar orthorhombic (Pbca) phase's energy over the polar phase's, in meV per formula unit": {"r²SCAN+rVV10": 3.4, "r²SCAN": 2.9, "PBEsol": 3.0, "LDA": 3.2, "HSE06": 3.0, "methods_agree_on_the_sign": "yes"}, "the tetragonal (P4₂/nmc) phase's energy over the polar phase's, in meV per formula unit": {"r²SCAN+rVV10": -20.8, "r²SCAN": -18.2, "PBEsol": -19.2, "LDA": -22.8, "HSE06": -17.8, "methods_agree_on_the_sign": "yes"}, "the polar phase's gap, in eV": {"r²SCAN+rVV10": -0.62, "r²SCAN": -0.54, "PBEsol": -0.48, "LDA": -0.54, "HSE06": -0.61, "methods_agree_on_the_sign": "yes"}, "the polar phase's last filled and first empty levels, in eV": {"HSE06": [0.03, -0.57]}}, "phases": {"polar orthorhombic (Pca2₁)": {"search": "PET-MAD relaxed 91 starts, of which 91 kept this phase, and r²SCAN+rVV10 refined 18.", "r²SCAN+rVV10": {"a_b_c_A": [5.252, 5.051, 5.084], "volume_per_cation_site_A3": 33.71, "by_element": {"Sc": {"coordination": 6.2, "bond_A": 2.137, "bader_charge_e": 2.12}, "Zr": {"coordination": 6.7, "bond_A": 2.144, "bader_charge_e": 2.69}, "Hf": {"coordination": 6.6, "bond_A": 2.124, "bader_charge_e": 2.72}, "O": {"coordination": 3.4, "bond_A": 2.138, "bader_charge_e": -1.35}}, "mean_anion_shifts_from_fluorite_A": {"tetragonal_along_a": 0.343, "polar_along_c": 0.272, "antipolar_along_c": 0.268}, "rms_shift_from_the_pure_phase_A": 0.08}, "r²SCAN": {"a_b_c_A": [5.268, 5.061, 5.098]}, "PBEsol": {"a_b_c_A": [5.241, 5.042, 5.074]}, "LDA": {"a_b_c_A": [5.195, 5.006, 5.033]}, "gap_eV": {"r²SCAN+rVV10": 3.87, "r²SCAN": 3.94, "PBEsol": 3.47, "LDA": 3.43, "HSE06": 5.01}, "lowest_sites_found": [{"what": "anion vacancy", "bonded_sites": ["Hf", "Sc", "Zr"], "nearest_dopant_A": 2.0}]}, "monoclinic (P2₁/c)": {"search": "PET-MAD relaxed 91 starts, of which 91 kept this phase, and r²SCAN+rVV10 refined 16.", "r²SCAN+rVV10": {"a_b_c_A": [5.285, 5.127, 5.209], "angles_deg": [90.0, 90.0, 99.2], "volume_per_cation_site_A3": 34.82, "by_element": {"Sc": {"coordination": 6.1, "bond_A": 2.129, "bader_charge_e": 2.11}, "Zr": {"coordination": 6.6, "bond_A": 2.137, "bader_charge_e": 2.68}, "Hf": {"coordination": 6.8, "bond_A": 2.129, "bader_charge_e": 2.72}, "O": {"coordination": 3.4, "bond_A": 2.136, "bader_charge_e": -1.35}}}, "r²SCAN": {"a_b_c_A": [5.319, 5.149, 5.205], "angles_deg": [90.0, 90.0, 99.4]}, "PBEsol": {"a_b_c_A": [5.287, 5.126, 5.194], "angles_deg": [90.0, 90.0, 99.6]}, "LDA": {"a_b_c_A": [5.235, 5.082, 5.161], "angles_deg": [90.0, 90.0, 99.5]}, "gap_eV": {"r²SCAN+rVV10": 3.94, "r²SCAN": 3.99, "PBEsol": 3.54, "LDA": 3.49, "HSE06": 5.08}, "last_filled_and_first_empty_levels'_shifts_from_the_polar_phase_eV": {"HSE06": [0.0, 0.07]}, "lowest_sites_found": [{"what": "anion vacancy", "bonded_sites": ["Sc", "Zr", "Zr"], "nearest_dopant_A": 2.1}]}, "antipolar orthorhombic (Pbca)": {"search": "PET-MAD relaxed 91 starts, of which 91 kept this phase, and r²SCAN+rVV10 refined 18.", "r²SCAN+rVV10": {"a_b_c_A": [5.243, 5.024, 5.086], "volume_per_cation_site_A3": 33.49, "by_element": {"Sc": {"coordination": 6.3, "bond_A": 2.143, "bader_charge_e": 2.11}, "Zr": {"coordination": 6.8, "bond_A": 2.146, "bader_charge_e": 2.69}, "Hf": {"coordination": 6.7, "bond_A": 2.128, "bader_charge_e": 2.72}, "O": {"coordination": 3.4, "bond_A": 2.14, "bader_charge_e": -1.35}}}, "r²SCAN": {"a_b_c_A": [5.252, 5.037, 5.1]}, "PBEsol": {"a_b_c_A": [5.233, 5.015, 5.076]}, "LDA": {"a_b_c_A": [5.193, 4.978, 5.035]}, "gap_eV": {"r²SCAN+rVV10": 3.93, "r²SCAN": 4.01, "PBEsol": 3.54, "LDA": 3.51, "HSE06": 5.08}, "last_filled_and_first_empty_levels'_shifts_from_the_polar_phase_eV": {"HSE06": [-0.11, -0.03]}, "lowest_sites_found": [{"what": "anion vacancy", "bonded_sites": ["Hf", "Sc", "Zr"], "nearest_dopant_A": 2.0}]}, "tetragonal (P4₂/nmc)": {"search": "PET-MAD relaxed 91 starts, of which 91 kept this phase, and r²SCAN+rVV10 refined 18.", "r²SCAN+rVV10": {"a_b_c_A": [5.168, 5.071, 5.071], "volume_per_cation_site_A3": 33.23, "by_element": {"Sc": {"coordination": 6.4, "bond_A": 2.151, "bader_charge_e": 2.13}, "Zr": {"coordination": 6.8, "bond_A": 2.159, "bader_charge_e": 2.7}, "Hf": {"coordination": 6.6, "bond_A": 2.136, "bader_charge_e": 2.73}, "O": {"coordination": 3.4, "bond_A": 2.154, "bader_charge_e": -1.36}}, "rms_shift_from_the_pure_phase_A": 0.09, "share_of_Hf_and_Zr_with_eight_bonds_of_those_that_vacancies_allow": 1}, "r²SCAN": {"a_b_c_A": [5.194, 5.083, 5.083]}, "PBEsol": {"a_b_c_A": [5.151, 5.061, 5.061]}, "LDA": {"a_b_c_A": [5.086, 5.021, 5.021]}, "gap_eV": {"r²SCAN+rVV10": 4.53, "r²SCAN": 4.55, "PBEsol": 3.99, "LDA": 3.91, "HSE06": 5.66}, "last_filled_and_first_empty_levels'_shifts_from_the_polar_phase_eV": {"HSE06": [-0.14, 0.52]}, "lowest_sites_found": [{"what": "anion vacancy", "bonded_sites": ["Hf", "Hf", "Sc", "Zr"], "nearest_dopant_A": 2.1}]}, "non-polar orthorhombic (Pbcn)": {"search": "PET-MAD relaxed 91 starts, of which 88 kept this phase, and r²SCAN+rVV10 refined 18.", "not_found": "In r²SCAN+rVV10 it relaxed to a structure nearer to the tetragonal phase. It ended 0.10 Å rms from the pure tetragonal phase, with 0 atoms over 0.7 Å from its sites, and 4% of the way to the antipolar phase. That end lies at +21.7 meV per formula unit from the polar phase."}}, "r²SCAN+rVV10_structure_of_the_polar_phase": {"cell_A": [[10.503, 0.0, 0.0], [0.0, 10.101, 0.0], [0.0, 0.0, 10.167]], "fractional_positions": {"Sc": "0.0158 0.0058 0.0021; 0.2242 0.5292 0.2610", "Zr": "0.0161 0.0092 0.4972; 0.9869 0.2424 0.2451; 0.0181 0.5079 0.0020; 0.0155 0.5079 0.5021; 0.9835 0.7441 0.2485; 0.9836 0.7433 0.7532; 0.2334 0.0109 0.2499; 0.2314 0.0053 0.7470; 0.2572 0.2332 0.9831; 0.2646 0.2431 0.4992; 0.2346 0.5082 0.7483; 0.2635 0.7417 0.9987; 0.5152 0.0089 0.0030; 0.5157 0.0049 0.5029; 0.5129 0.5096 0.4973; 0.4822 0.7398 0.2483; 0.4855 0.7409 0.7507; 0.7401 0.0065 0.2495; 0.7686 0.2416 0.5010; 0.7333 0.5096 0.2486; 0.7339 0.5074 0.7506; 0.7668 0.7412 0.9974; 0.7659 0.7415 0.5014", "Hf": "0.9828 0.2392 0.7501; 0.2658 0.7428 0.5019; 0.5016 0.2350 0.2593; 0.4855 0.2409 0.7509; 0.5130 0.5081 0.9986; 0.7345 0.0098 0.7522; 0.7684 0.2401 0.9990", "O": "0.1383 0.1464 0.1229; 0.1184 0.1475 0.3732; 0.1322 0.1448 0.6233; 0.1165 0.1440 0.8699; 0.0866 0.4037 0.1757; 0.1825 0.4121 0.4331; 0.0665 0.4083 0.6815; 0.1849 0.4090 0.9286; 0.1284 0.6523 0.1261; 0.1148 0.6496 0.3784; 0.1352 0.6447 0.6263; 0.1160 0.6409 0.8758; 0.0656 0.9145 0.1879; 0.1864 0.9129 0.4318; 0.0660 0.9087 0.6764; 0.1827 0.9076 0.9258; 0.3834 0.1401 0.1269; 0.3711 0.1067 0.3743; 0.3852 0.1081 0.6253; 0.3667 0.1014 0.8737; 0.4255 0.3466 0.4121; 0.3187 0.3396 0.6786; 0.4279 0.3416 0.9287; 0.3793 0.6008 0.1259; 0.3649 0.6124 0.3770; 0.3838 0.6060 0.6250; 0.3666 0.6064 0.8749; 0.3196 0.8473 0.1748; 0.4336 0.8402 0.4307; 0.3180 0.8397 0.6787; 0.4351 0.8401 0.9317; 0.6395 0.1443 0.1282; 0.6215 0.1409 0.3796; 0.6352 0.1446 0.6288; 0.6143 0.1451 0.8785; 0.5555 0.4063 0.1762; 0.6777 0.4040 0.4234; 0.5663 0.4064 0.6754; 0.6803 0.4074 0.9298; 0.6304 0.6426 0.1246; 0.6147 0.6431 0.3748; 0.6331 0.6421 0.6249; 0.6160 0.6427 0.8753; 0.5635 0.9152 0.1840; 0.6848 0.9091 0.4314; 0.5668 0.9101 0.6823; 0.6814 0.9121 0.9320; 0.8851 0.1078 0.1239; 0.8689 0.1069 0.3745; 0.8839 0.1048 0.6250; 0.8630 0.1095 0.8721; 0.8192 0.3439 0.1765; 0.9326 0.3419 0.4266; 0.8187 0.3413 0.6781; 0.9344 0.3398 0.9295; 0.8827 0.6037 0.1258; 0.8641 0.6050 0.3754; 0.8840 0.6071 0.6269; 0.8657 0.6034 0.8759; 0.8137 0.8371 0.1800; 0.9326 0.8407 0.4307; 0.8148 0.8408 0.6830; 0.9314 0.8385 0.9312"}}, "run_times": ["one phase's search with PET-MAD, and its r²SCAN+rVV10 relaxations in our DFT code, 20 runs (95 atoms): 446 to 2,424 s each on 8 vCPUs (AMD EPYC, AMD EPYC 9755, Intel Xeon).", "tighter r²SCAN+rVV10 relaxations of the phases in our DFT code, 12 runs (95 atoms): 44 to 77 s each on 8 vCPUs (AMD EPYC 9755).", "r²SCAN+rVV10 single points in our DFT code, with a search for lower electronic states and Bader charges (95 atoms): 1,536 s on 8 vCPUs (AMD EPYC 9755).", "the phases, bands and saddle relaxed again in r²SCAN, in our DFT code, with steps from PET-MAD (95 atoms): 1,295 s on 8 vCPUs (AMD EPYC 9755).", "tighter r²SCAN relaxations of the phases in our DFT code (95 atoms): 209 s on 8 vCPUs (AMD EPYC 9755).", "r²SCAN single points in our DFT code, with a search for lower electronic states (95 atoms): 885 s on 8 vCPUs (AMD EPYC 9755).", "the phases, bands and saddle relaxed again in PBEsol, in our DFT code, with steps from PET-MAD (95 atoms): 880 s on 8 vCPUs (AMD EPYC 9755).", "tighter PBEsol relaxations of the phases in our DFT code (95 atoms): 137 s on 8 vCPUs (AMD EPYC 9755).", "PBEsol single points in our DFT code, with a search for lower electronic states (95 atoms): 137 s on 8 vCPUs (AMD EPYC 9755).", "the phases, bands and saddle relaxed again in LDA, in our DFT code, with steps from PET-MAD (95 atoms): 1,207 s on 8 vCPUs (AMD EPYC 9755).", "tighter LDA relaxations of the phases in our DFT code (95 atoms): 139 s on 8 vCPUs (AMD EPYC 9755).", "LDA single points in our DFT code, with a search for lower electronic states (95 atoms): 138 s on 8 vCPUs (AMD EPYC 9755).", "HSE06 single points in our DFT code, with a search for lower electronic states (95 atoms): 62 s on one H100.", "r²SCAN+rVV10 single points in our DFT code, with a search for lower electronic states, 2 runs (95 atoms): 180 to 190 s each on 8 vCPUs (AMD EPYC 9755)."]}